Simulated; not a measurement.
{"material": "amorphous Al₀.₈Ta₀.₂O₁.₇ on Si", "family": "amorphous insulators on silicon, germanium and other cubic channels", "design": {"channel": "Si", "host": "Al", "guest": "Ta", "share": 0.2, "nitrogen": 0}, "what": "one periodic stack of amorphous Al₀.₈Ta₀.₂O₁.₇ and Si(001), with two interfaces", "formula": "Al40Ta10O101Si88", "method": "A stack is periodic, with two abrupt interfaces on Si(001), and has no native oxide, interlayer, hydrogen or fixed charge. The insulator has just enough extra anions to take the electrons of the faces' cut bonds. The insulator was melted and quenched between the faces by the learned potential PET-MAD, with every mass set to 25 u, under restraints that keep the channel whole, its back bonds free of anions, the anions apart and the film unpolarised. Then r²SCAN relaxed it for up to about eight steps at one k-point, with the channel's inner planes held, and lined up the two sides by the potentials at their atoms. The insulator's edges are medians over 6 cells of the glass alone, which PET-MAD quenched and r²SCAN relaxed. They are from PBE0 with 1/ε∞ of exact exchange, in one snapshot of PET-MAD's zero-point and 300 K vibrations. The channel's edges are HSE06's at r²SCAN's lattice, with the valence edge raised as spin–orbit coupling raises r²SCAN's. The code is our DFT code, but for the channel's lattice and spin–orbit shift and the glass's ε∞, which are VASP's.", "check_against_measurements": {"summary": "This method failed its check, against internal photoemission from one group on 12 channels and photoemission from seven groups on silicon. Between channels, a change in the insulator's conduction edge over the channel's valence edge was 0.68 eV off (root mean square), where 0.5 was allowed and predicting no change gives 0.70. A change of insulator was 0.69 eV off for electrons, against 0.64, and 0.87 for holes, against 0.92. Without silica, both were about twice as far off as predicting no change. Against internal photoemission, the conduction edges of insulators other than silica lay 0.5 eV too low on silicon, on average, and 0.5 eV too high on germanium. Barriers for holes were 0.7 eV too high on average, and Al₂O₃'s and HfO₂'s on silicon 0.9 to 2.3 eV too high. Nine of the alloy channels weren't compared, SiGe among them. The channel's gap, which the barrier for electrons subtracts, is unchecked, as are the density, the permittivity and the bonds.", "properties": {}}, "caveats": ["The potential feels no long-range field, and it sets where the ions near the interface end up, and so the interface's dipole. Melting eight pairs again in r²SCAN moved their mean barriers by up to 0.7 eV, and the standard errors leave that out.", "A stack has a gap if r²SCAN gives it over 0.3 eV at its one k-point. The others are averaged in, and the mean is unsound if they are the majority.", "By our own rule, a cell is partly crystallised if its cations' strongest Bragg peak is over half a perfect crystal's. Glassy ones have 0.15 to 0.4 of it, and some lie between.", "The hybrid's gaps of these glasses can miss those of real films by about 2 eV either way. Silica's is 9.9 eV against a measured 8.9 (Afanas'ev and Stesmans, 2000)."], "why_null": "On silicon, melts by this potential put the conduction edges of Al₂O₃, AlN and ZrO₂ 0.9 to 1.7 eV below those from internal photoemission, so such melts' barriers are left null where the cations are mostly Al or mostly Zr.", "against_photoemission": "This very pair wasn't compared. In the check's Al₂O₃ on Si, the insulator's conduction edge over the channel's valence edge is 1.37 eV below the median of 4 series of measurements (whose values span 0.6 eV), and the barrier for holes is 1.87 eV above the median of 6 series of measurements (whose values span 1.0 eV). This design may miss by another amount.", "this_stack": {"electron_barrier_ev": null, "hole_barrier_ev": null, "r2scan_gap_at_one_k_point_ev": 1.178}, "mean_of_all_stacks": {"electron_barrier_ev": null, "hole_barrier_ev": null, "percent_with_a_gap": 60.0}, "partly_crystallised": false, "strongest_bragg_peak_of_the_cations": 0.176, "mean_atom_of_the_channel_faces": {"bonds_to_insulator_anions": 2.0, "bonds_to_insulator_cations": 0.0, "bonds_along_the_face": 0.0, "share_with_under_four_bonds": 0.0}, "largest_force_left_ev_angstrom": 0.997, "quench_ps": 14.1, "structure_from_learned_potential": {"lattice_angstrom": [[10.88, 0.0, 0.0], [0.0, 10.88, 0.0], [0.0, 0.0, 31.327]], "sites_fractional": [["Si", 0.9676, 0.9684, 0.437], ["Si", 0.2586, 0.2812, 0.4355], ["Si", 0.0181, 0.5273, 0.4275], ["Si", 0.2138, 0.7394, 0.4361], ["Si", 0.5085, 0.0155, 0.4272], ["Si", 0.7017, 0.2348, 0.4394], ["Si", 0.4725, 0.4834, 0.4404], ["Si", 0.7531, 0.7683, 0.434], ["Si", 0.1267, 0.3822, 0.3878], ["Si", 0.3623, 0.1322, 0.3912], ["Si", 0.1115, 0.8738, 0.3898], ["Si", 0.37, 0.631, 0.3961], ["Si", 0.6135, 0.3802, 0.3928], ["Si", 0.8691, 0.1331, 0.3989], ["Si", 0.6217, 0.8748, 0.3876], ["Si", 0.8697, 0.6345, 0.3891], ["Si", 0.9974, 0.248, 0.3499], ["Si", 0.2446, 0.9999, 0.3484], ["Si", 0.996, 0.7499, 0.3449], ["Si", 0.2552, 0.506, 0.3473], ["Si", 0.4964, 0.2505, 0.3476], ["Si", 0.7543, 0.0048, 0.3489], ["Si", 0.4956, 0.7458, 0.3481], ["Si", 0.7463, 0.4992, 0.3488], ["Si", 0.125, 0.125, 0.3039], ["Si", 0.375, 0.375, 0.3039], ["Si", 0.125, 0.625, 0.3039], ["Si", 0.375, 0.875, 0.3039], ["Si", 0.625, 0.125, 0.3039], ["Si", 0.875, 0.375, 0.3039], ["Si", 0.625, 0.625, 0.3039], ["Si", 0.875, 0.875, 0.3039], ["Si", 0.0, 0.0, 0.2605], ["Si", 0.25, 0.25, 0.2605], ["Si", 0.0, 0.5, 0.2605], ["Si", 0.25, 0.75, 0.2605], ["Si", 0.5, 0.0, 0.2605], ["Si", 0.75, 0.25, 0.2605], ["Si", 0.5, 0.5, 0.2605], ["Si", 0.75, 0.75, 0.2605], ["Si", 0.125, 0.375, 0.2171], ["Si", 0.375, 0.125, 0.2171], ["Si", 0.125, 0.875, 0.2171], ["Si", 0.375, 0.625, 0.2171], ["Si", 0.625, 0.375, 0.2171], ["Si", 0.875, 0.125, 0.2171], ["Si", 0.625, 0.875, 0.2171], ["Si", 0.875, 0.625, 0.2171], ["Si", 0.0, 0.25, 0.1736], ["Si", 0.25, 0.0, 0.1736], ["Si", 0.0, 0.75, 0.1736], ["Si", 0.25, 0.5, 0.1736], ["Si", 0.5, 0.25, 0.1736], ["Si", 0.75, 0.0, 0.1736], ["Si", 0.5, 0.75, 0.1736], ["Si", 0.75, 0.5, 0.1736], ["Si", 0.125, 0.125, 0.1302], ["Si", 0.375, 0.375, 0.1302], ["Si", 0.125, 0.625, 0.1302], ["Si", 0.375, 0.875, 0.1302], ["Si", 0.625, 0.125, 0.1302], ["Si", 0.875, 0.375, 0.1302], ["Si", 0.625, 0.625, 0.1302], ["Si", 0.875, 0.875, 0.1302], ["Si", 0.0017, 0.0019, 0.0853], ["Si", 0.248, 0.2507, 0.0858], ["Si", 0.0015, 0.4967, 0.0868], ["Si", 0.2562, 0.7461, 0.0873], ["Si", 0.5011, 0.0019, 0.0863], ["Si", 0.7588, 0.248, 0.0868], ["Si", 0.5051, 0.4992, 0.086], ["Si", 0.7534, 0.7478, 0.0857], ["Si", 0.1294, 0.379, 0.041], ["Si", 0.3734, 0.1295, 0.0425], ["Si", 0.1308, 0.8729, 0.0455], ["Si", 0.3889, 0.6297, 0.0419], ["Si", 0.6397, 0.378, 0.0445], ["Si", 0.8905, 0.1364, 0.0394], ["Si", 0.6397, 0.8851, 0.0436], ["Si", 0.8793, 0.6194, 0.0428], ["Si", 0.9916, 0.2857, 0.9909], ["Si", 0.2671, 0.9809, 0.0009], ["Si", 0.0308, 0.7239, 0.0041], ["Si", 0.244, 0.5213, 0.0012], ["Si", 0.5299, 0.235, 0.0052], ["Si", 0.7423, 0.0352, 0.9989], ["Si", 0.4922, 0.7875, 0.0021], ["Si", 0.7727, 0.4832, 0.9957], ["O", 0.6706, 0.011, 0.8635], ["O", 0.9159, 0.1098, 0.868], ["Al", 0.8066, 0.0257, 0.8975], ["O", 0.6196, 0.1196, 0.9962], ["Al", 0.3149, 0.7717, 0.7688], ["O", 0.2277, 0.2264, 0.646], ["O", 0.1858, 0.2327, 0.4764], ["Ta", 0.9119, 0.1957, 0.5801], ["O", 0.4372, 0.5074, 0.6507], ["O", 0.3878, 0.7344, 0.6405], ["O", 0.2541, 0.5983, 0.849], ["O", 0.3892, 0.5844, 0.5744], ["Al", 0.1018, 0.134, 0.6448], ["O", 0.8365, 0.4998, 0.7784], ["O", 0.9446, 0.1797, 0.6408], ["O", 0.0872, 0.4515, 0.7634], ["O", 0.4535, 0.2734, 0.6266], ["O", 0.76, 0.5032, 0.5298], ["Al", 0.0141, 0.6834, 0.5698], ["O", 0.5043, 0.5324, 0.8096], ["Al", 0.3417, 0.5203, 0.8118], ["O", 0.8851, 0.639, 0.6101], ["O", 0.5179, 0.1289, 0.5474], ["O", 0.0174, 0.9698, 0.4874], ["O", 0.3192, 0.2262, 0.9], ["O", 0.2866, 0.3871, 0.7126], ["Al", 0.5879, 0.6505, 0.7806], ["Al", 0.5558, 0.4267, 0.8508], ["O", 0.4798, 0.7774, 0.7714], ["Ta", 0.1324, 0.8762, 0.615], ["O", 0.7012, 0.543, 0.9558], ["Al", 0.2121, 0.1996, 0.5302], ["O", 0.229, 0.4556, 0.6133], ["O", 0.3192, 0.1212, 0.7182], ["O", 0.6221, 0.6759, 0.5659], ["O", 0.2918, 0.3641, 0.8104], ["O", 0.1598, 0.029, 0.8748], ["Al", 0.1251, 0.3409, 0.8081], ["O", 0.9651, 0.7827, 0.9634], ["Al", 0.0398, 0.3877, 0.8984], ["Al", 0.1435, 0.716, 0.8435], ["O", 0.3685, 0.3771, 0.4494], ["O", 0.6145, 0.1126, 0.4417], ["O", 0.4499, 0.8589, 0.5644], ["Al", 0.6423, 0.6034, 0.5128], ["O", 0.267, 0.9469, 0.6427], ["Al", 0.951, 0.7676, 0.9093], ["O", 0.4245, 0.4439, 0.8848], ["O", 0.8755, 0.7758, 0.5471], ["Al", 0.9152, 0.4634, 0.5176], ["O", 0.1401, 0.6264, 0.9899], ["O", 0.6966, 0.7063, 0.4756], ["O", 0.533, 0.2631, 0.8394], ["Al", 0.0273, 0.6913, 0.6902], ["Al", 0.1626, 0.9224, 0.5118], ["O", 0.6901, 0.9324, 0.5241], ["Ta", 0.8479, 0.8669, 0.7577], ["O", 0.9447, 0.4604, 0.4648], ["O", 0.9718, 0.7659, 0.7378], ["O", 0.7152, 0.4738, 0.6532], ["Al", 0.4665, 0.7811, 0.9106], ["Al", 0.366, 0.2389, 0.8429], ["O", 0.3374, 0.1032, 0.8183], ["O", 0.0735, 0.0794, 0.6968], ["O", 0.5025, 0.9231, 0.6942], ["Al", 0.9322, 0.4349, 0.738], ["O", 0.0362, 0.5323, 0.5477], ["O", 0.0004, 0.6588, 0.8263], ["O", 0.2945, 0.4529, 0.9564], ["O", 0.7117, 0.8309, 0.6263], ["O", 0.9407, 0.5491, 0.6931], ["O", 0.3543, 0.6761, 0.9244], ["Al", 0.223, 0.9969, 0.8236], ["O", 0.5947, 0.5827, 0.7294], ["Ta", 0.5724, 0.4702, 0.6854], ["Al", 0.2235, 0.9119, 0.909], ["O", 0.6903, 0.5059, 0.864], ["Ta", 0.526, 0.9707, 0.5279], ["Al", 0.3621, 0.8625, 0.6754], ["Al", 0.7115, 0.342, 0.5383], ["Al", 0.9105, 0.1459, 0.6981], ["Al", 0.8728, 0.503, 0.6426], ["O", 0.3142, 0.3191, 0.5475], ["O", 0.1803, 0.6197, 0.6885], ["O", 0.4626, 0.954, 0.4723], ["Al", 0.6193, 0.1207, 0.8229], ["O", 0.8521, 0.6446, 0.8928], ["O", 0.7974, 0.0383, 0.9515], ["O", 0.0553, 0.2618, 0.9404], ["O", 0.761, 0.1838, 0.8053], ["O", 0.1119, 0.5212, 0.9093], ["O", 0.0251, 0.826, 0.6582], ["O", 0.5793, 0.0605, 0.6251], ["Al", 0.6951, 0.6213, 0.9076], ["O", 0.2381, 0.8185, 0.4785], ["O", 0.5602, 0.7666, 0.9571], ["O", 0.8908, 0.0321, 0.7464], ["O", 0.9309, 0.4179, 0.858], ["O", 0.1181, 0.02, 0.7821], ["O", 0.8963, 0.296, 0.7161], ["O", 0.3733, 0.8991, 0.8922], ["Al", 0.7185, 0.8466, 0.8509], ["Al", 0.0933, 0.4131, 0.5861], ["O", 0.6954, 0.2856, 0.4868], ["Al", 0.1886, 0.0266, 0.732], ["O", 0.1241, 0.2898, 0.8634], ["O", 0.2933, 0.6081, 0.7657], ["O", 0.6995, 0.8608, 0.7256], ["Al", 0.1626, 0.1707, 0.9026], ["O", 0.2746, 0.8697, 0.7253], ["O", 0.1007, 0.8303, 0.5545], ["Al", 0.8569, 0.92, 0.5183], ["Ta", 0.3556, 0.2558, 0.6843], ["O", 0.7219, 0.7317, 0.8031], ["O", 0.2341, 0.8271, 0.8138], ["O", 0.7327, 0.2354, 0.5857], ["O", 0.8835, 0.3146, 0.5351], ["Al", 0.4715, 0.7162, 0.5879], ["O", 0.0895, 0.2556, 0.5659], ["O", 0.5229, 0.531, 0.486], ["O", 0.2045, 0.0147, 0.954], ["O", 0.527, 0.3163, 0.7054], ["O", 0.5043, 0.2963, 0.9596], ["O", 0.9572, 0.3977, 0.6145], ["O", 0.3769, 0.8818, 0.9912], ["O", 0.8468, 0.8788, 0.4556], ["O", 0.562, 0.3736, 0.5637], ["O", 0.1458, 0.6854, 0.6087], ["O", 0.7794, 0.0604, 0.6784], ["O", 0.5713, 0.0254, 0.7827], ["Ta", 0.8625, 0.5553, 0.8345], ["Al", 0.2061, 0.5132, 0.7303], ["O", 0.8384, 0.869, 0.8907], ["O", 0.2434, 0.0441, 0.5322], ["O", 0.8821, 0.3855, 0.9779], ["Al", 0.573, 0.1992, 0.5946], ["Al", 0.3896, 0.3467, 0.9288], ["Ta", 0.6595, 0.9577, 0.6611], ["Al", 0.2686, 0.558, 0.9064], ["Ta", 0.4025, 0.4102, 0.5852], ["Al", 0.7663, 0.73, 0.5868], ["O", 0.109, 0.7947, 0.8918], ["O", 0.8846, 0.0522, 0.5514], ["O", 0.0136, 0.2391, 0.7916], ["O", 0.1164, 0.6277, 0.4475], ["Al", 0.2705, 0.6043, 0.6346], ["O", 0.6095, 0.7446, 0.8801], ["O", 0.8527, 0.9209, 0.8143], ["Al", 0.5531, 0.9094, 0.7488], ["Ta", 0.9124, 0.1123, 0.8077], ["O", 0.0728, 0.031, 0.6027]]}, "structure_after_r2scan": {"lattice_angstrom": [[10.88, 0.0, 0.0], [0.0, 10.88, 0.0], [0.0, 0.0, 31.327]], "sites_fractional": [["Si", 0.9747, 0.9563, 0.4385], ["Si", 0.2609, 0.2718, 0.4338], ["Si", 0.0204, 0.5212, 0.4258], ["Si", 0.2185, 0.7277, 0.434], ["Si", 0.5135, 0.0102, 0.4271], ["Si", 0.7103, 0.226, 0.4377], ["Si", 0.4745, 0.4716, 0.4385], ["Si", 0.7576, 0.7605, 0.4334], ["Si", 0.1289, 0.3763, 0.3873], ["Si", 0.3658, 0.1253, 0.3912], ["Si", 0.1161, 0.8673, 0.3899], ["Si", 0.3739, 0.6228, 0.3955], ["Si", 0.6181, 0.3723, 0.3924], ["Si", 0.8765, 0.1252, 0.4001], ["Si", 0.6236, 0.8681, 0.388], ["Si", 0.8722, 0.6296, 0.3884], ["Si", 0.9973, 0.2452, 0.3494], ["Si", 0.2446, 0.9977, 0.348], ["Si", 0.9958, 0.7487, 0.3446], ["Si", 0.2546, 0.5032, 0.3467], ["Si", 0.4965, 0.2477, 0.3473], ["Si", 0.755, 0.0017, 0.3493], ["Si", 0.4952, 0.7434, 0.3477], ["Si", 0.7455, 0.4971, 0.3482], ["Si", 0.125, 0.125, 0.3039], ["Si", 0.375, 0.375, 0.3039], ["Si", 0.125, 0.625, 0.3039], ["Si", 0.375, 0.875, 0.3039], ["Si", 0.625, 0.125, 0.3039], ["Si", 0.875, 0.375, 0.3039], ["Si", 0.625, 0.625, 0.3039], ["Si", 0.875, 0.875, 0.3039], ["Si", 0.0, 0.0, 0.2605], ["Si", 0.25, 0.25, 0.2605], ["Si", 0.0, 0.5, 0.2605], ["Si", 0.25, 0.75, 0.2605], ["Si", 0.5, 0.0, 0.2605], ["Si", 0.75, 0.25, 0.2605], ["Si", 0.5, 0.5, 0.2605], ["Si", 0.75, 0.75, 0.2605], ["Si", 0.125, 0.375, 0.2171], ["Si", 0.375, 0.125, 0.2171], ["Si", 0.125, 0.875, 0.2171], ["Si", 0.375, 0.625, 0.2171], ["Si", 0.625, 0.375, 0.2171], ["Si", 0.875, 0.125, 0.2171], ["Si", 0.625, 0.875, 0.2171], ["Si", 0.875, 0.625, 0.2171], ["Si", 0.0, 0.25, 0.1736], ["Si", 0.25, 0.0, 0.1736], ["Si", 0.0, 0.75, 0.1736], ["Si", 0.25, 0.5, 0.1736], ["Si", 0.5, 0.25, 0.1736], ["Si", 0.75, 0.0, 0.1736], ["Si", 0.5, 0.75, 0.1736], ["Si", 0.75, 0.5, 0.1736], ["Si", 0.125, 0.125, 0.1302], ["Si", 0.375, 0.375, 0.1302], ["Si", 0.125, 0.625, 0.1302], ["Si", 0.375, 0.875, 0.1302], ["Si", 0.625, 0.125, 0.1302], ["Si", 0.875, 0.375, 0.1302], ["Si", 0.625, 0.625, 0.1302], ["Si", 0.875, 0.875, 0.1302], ["Si", 0.0005, 0.9998, 0.0856], ["Si", 0.2482, 0.25, 0.0858], ["Si", 0.0003, 0.497, 0.087], ["Si", 0.2543, 0.7466, 0.0869], ["Si", 0.4987, 0.0022, 0.0864], ["Si", 0.7577, 0.2469, 0.087], ["Si", 0.5046, 0.4991, 0.0866], ["Si", 0.7529, 0.7473, 0.0852], ["Si", 0.1245, 0.3748, 0.0415], ["Si", 0.3715, 0.1289, 0.0413], ["Si", 0.1255, 0.87, 0.0442], ["Si", 0.3869, 0.6272, 0.0422], ["Si", 0.6358, 0.3755, 0.0453], ["Si", 0.8825, 0.127, 0.0395], ["Si", 0.6313, 0.8812, 0.0436], ["Si", 0.8774, 0.6156, 0.0416], ["Si", 0.9853, 0.2738, 0.9946], ["Si", 0.2645, 0.9769, 0.0011], ["Si", 0.0288, 0.7188, 0.0025], ["Si", 0.2414, 0.5178, 0.0029], ["Si", 0.5267, 0.2371, 0.0043], ["Si", 0.7289, 0.0285, 0.9993], ["Si", 0.4863, 0.7832, 0.0012], ["Si", 0.7713, 0.4731, 0.9967], ["O", 0.6495, 0.9616, 0.8615], ["O", 0.8824, 0.0778, 0.8707], ["Al", 0.778, 0.9843, 0.8984], ["O", 0.6197, 0.1276, 0.9904], ["Al", 0.3239, 0.725, 0.7686], ["O", 0.2492, 0.1854, 0.6438], ["O", 0.1886, 0.2145, 0.474], ["Ta", 0.9277, 0.1767, 0.5822], ["O", 0.4393, 0.5026, 0.6536], ["O", 0.355, 0.7189, 0.6337], ["O", 0.2326, 0.5603, 0.8586], ["O", 0.4016, 0.5524, 0.5688], ["Al", 0.1441, 0.0648, 0.6435], ["O", 0.8424, 0.4608, 0.7753], ["O", 0.9863, 0.1354, 0.6388], ["O", 0.0886, 0.4071, 0.7648], ["O", 0.4698, 0.2623, 0.6263], ["O", 0.7713, 0.4834, 0.529], ["Al", 0.0229, 0.6502, 0.5692], ["O", 0.5044, 0.4928, 0.8098], ["Al", 0.3414, 0.4789, 0.8274], ["O", 0.8882, 0.6092, 0.6079], ["O", 0.5324, 0.1006, 0.5544], ["O", 0.0255, 0.9428, 0.4898], ["O", 0.3169, 0.2127, 0.905], ["O", 0.2956, 0.3452, 0.7142], ["Al", 0.5918, 0.6027, 0.7814], ["Al", 0.5677, 0.3913, 0.8493], ["O", 0.4892, 0.7283, 0.7689], ["Ta", 0.1719, 0.8179, 0.615], ["O", 0.7028, 0.5285, 0.955], ["Al", 0.2175, 0.1736, 0.5267], ["O", 0.2457, 0.4168, 0.6124], ["O", 0.3578, 0.0816, 0.7147], ["O", 0.6292, 0.6543, 0.5633], ["O", 0.276, 0.3265, 0.8187], ["O", 0.1758, 0.9922, 0.8752], ["Al", 0.0999, 0.3093, 0.8172], ["O", 0.9634, 0.7703, 0.9603], ["Al", 0.0343, 0.3524, 0.9023], ["Al", 0.1439, 0.6851, 0.8397], ["O", 0.3678, 0.3693, 0.4494], ["O", 0.6195, 0.1066, 0.441], ["O", 0.4549, 0.8353, 0.5631], ["Al", 0.6535, 0.5814, 0.5098], ["O", 0.2789, 0.9377, 0.6456], ["Al", 0.9444, 0.7393, 0.9074], ["O", 0.4291, 0.42, 0.8794], ["O", 0.8921, 0.7548, 0.547], ["Al", 0.9248, 0.4381, 0.5152], ["O", 0.1458, 0.628, 0.9852], ["O", 0.7068, 0.6915, 0.4749], ["O", 0.5372, 0.2361, 0.8421], ["Al", 0.0465, 0.6515, 0.6922], ["Al", 0.1729, 0.8926, 0.513], ["O", 0.7019, 0.9117, 0.5262], ["Ta", 0.868, 0.8517, 0.7517], ["O", 0.9478, 0.4492, 0.4625], ["O", 0.9838, 0.7356, 0.7366], ["O", 0.7218, 0.447, 0.6507], ["Al", 0.4633, 0.7562, 0.9073], ["Al", 0.3717, 0.2168, 0.8497], ["O", 0.4004, 0.0674, 0.8317], ["O", 0.1061, 0.0424, 0.6991], ["O", 0.5225, 0.8712, 0.6891], ["Al", 0.9427, 0.3959, 0.7361], ["O", 0.0458, 0.5, 0.5467], ["O", 0.9997, 0.641, 0.8196], ["O", 0.2861, 0.4617, 0.9545], ["O", 0.7226, 0.8109, 0.6223], ["O", 0.9507, 0.5154, 0.6918], ["O", 0.3211, 0.691, 0.9248], ["Al", 0.2803, 0.9548, 0.8319], ["O", 0.6109, 0.5447, 0.7294], ["Ta", 0.5793, 0.4449, 0.6833], ["Al", 0.2322, 0.867, 0.9098], ["O", 0.7059, 0.4613, 0.8628], ["Ta", 0.5378, 0.9505, 0.5288], ["Al", 0.3716, 0.8398, 0.6744], ["Al", 0.7261, 0.3207, 0.538], ["Al", 0.9495, 0.1111, 0.6965], ["Al", 0.88, 0.4752, 0.6412], ["O", 0.3273, 0.2883, 0.5426], ["O", 0.1952, 0.5731, 0.694], ["O", 0.473, 0.9503, 0.4736], ["Al", 0.5729, 0.0709, 0.8229], ["O", 0.8565, 0.6119, 0.8885], ["O", 0.7762, 0.9963, 0.9522], ["O", 0.0493, 0.2359, 0.9468], ["O", 0.7252, 0.143, 0.8031], ["O", 0.0706, 0.4952, 0.9196], ["O", 0.0672, 0.7846, 0.6611], ["O", 0.6094, 0.0555, 0.6348], ["Al", 0.7017, 0.5823, 0.9036], ["O", 0.2521, 0.8024, 0.4767], ["O", 0.546, 0.7571, 0.9552], ["O", 0.9235, 0.0132, 0.7501], ["O", 0.9725, 0.4023, 0.849], ["O", 0.1993, 0.0063, 0.7866], ["O", 0.9129, 0.2585, 0.7124], ["O", 0.3737, 0.8702, 0.88], ["Al", 0.7114, 0.8044, 0.8475], ["Al", 0.1038, 0.3857, 0.5858], ["O", 0.707, 0.2733, 0.4858], ["Al", 0.2272, 0.9961, 0.734], ["O", 0.1101, 0.2406, 0.8711], ["O", 0.2933, 0.5635, 0.7752], ["O", 0.7155, 0.8272, 0.7239], ["Al", 0.1698, 0.1276, 0.9088], ["O", 0.2961, 0.8303, 0.7252], ["O", 0.1324, 0.7787, 0.5539], ["Al", 0.8698, 0.9012, 0.5196], ["Ta", 0.3711, 0.2234, 0.6829], ["O", 0.7227, 0.6724, 0.8075], ["O", 0.2464, 0.7845, 0.813], ["O", 0.75, 0.2194, 0.588], ["O", 0.8955, 0.2912, 0.5344], ["Al", 0.4736, 0.6877, 0.5814], ["O", 0.1021, 0.2299, 0.5643], ["O", 0.5302, 0.5156, 0.484], ["O", 0.207, 0.9967, 0.9512], ["O", 0.5397, 0.2912, 0.7033], ["O", 0.4926, 0.3101, 0.9614], ["O", 0.9677, 0.366, 0.6149], ["O", 0.3732, 0.879, 0.9896], ["O", 0.85, 0.8712, 0.4558], ["O", 0.5755, 0.3459, 0.5622], ["O", 0.1424, 0.6276, 0.6111], ["O", 0.826, 0.0031, 0.6797], ["O", 0.5665, 0.9745, 0.7783], ["Ta", 0.8695, 0.5309, 0.8289], ["Al", 0.2182, 0.4661, 0.7377], ["O", 0.8291, 0.8344, 0.8871], ["O", 0.2505, 0.0196, 0.5315], ["O", 0.8752, 0.3703, 0.9794], ["Al", 0.5927, 0.1824, 0.5983], ["Al", 0.3787, 0.3505, 0.928], ["Ta", 0.6849, 0.9285, 0.6619], ["Al", 0.2067, 0.5783, 0.9183], ["Ta", 0.4114, 0.3811, 0.58], ["Al", 0.7757, 0.7051, 0.5836], ["O", 0.1059, 0.7535, 0.8907], ["O", 0.899, 0.0325, 0.5538], ["O", 0.9906, 0.2049, 0.7981], ["O", 0.1172, 0.6208, 0.4471], ["Al", 0.2743, 0.5606, 0.6402], ["O", 0.6032, 0.7009, 0.8795], ["O", 0.8333, 0.8856, 0.8086], ["Al", 0.561, 0.8578, 0.7448], ["Ta", 0.8778, 0.0858, 0.8111], ["O", 0.0942, 0.9631, 0.6025]]}, "definitions": "The barrier for holes is the channel's valence edge less the insulator's, and that for electrons is the insulator's conduction edge less the channel's. By our own rule, the glass's valence edge passes over one filled level for every 20 anions, which in oxides usually puts it 0.2 to 0.7 eV under the highest, and with nitrogen can put it further. Its conduction edge passes over up to as many empty levels that are spread over fewer than ten atoms.", "run_times": ["r²SCAN and HSE06 on the channel's crystal in our DFT code (8 atoms): 26 s on 16 vCPUs (Intel Xeon).", "melt, quench and vibrations of the glass with PET-MAD, 6 runs (119 atoms): 1,177 to 2,408 s each on 4 vCPUs (AMD EPYC, Intel Xeon).", "r²SCAN relaxation of the glass in our DFT code, 6 runs (119 atoms): 113 to 443 s each on 16 vCPUs (AMD EPYC, Intel Xeon).", "levels of the glass in our DFT code, once with HSE06 and twice with dielectric-dependent PBE0, 6 runs (119 atoms): 193 to 352 s each on 16 vCPUs (AMD EPYC, Intel Xeon).", "melt and quench of the insulator on the channel with PET-MAD, 10 runs (239 atoms): 694 to 1,886 s each on 16 vCPUs (AMD EPYC, Intel Xeon).", "r²SCAN relaxation of the stack in our DFT code, 10 runs (239 atoms): 108 to 415 s each on 16 vCPUs (AMD EPYC, Intel Xeon)."]}